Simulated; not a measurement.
{"formula": "Ba2Ir3O8", "space_group": "C2/m", "property": "Raman spectrum", "method": {"name": "harmonic modes at Γ, from force constants by displacements in r²SCAN", "program": "The DFT code, with our own scripts for the modes and their symmetries", "known_error": "In our tests on 11 magnets with a gap, ten of them with a U, half of 62 measured Raman lines were met within 1.2%, and nine in ten within 3.8%."}, "notes": ["Only a few kinds of bond are examined in naming a mode's motion, so it may also stretch others.", "The magnetic order has less symmetry than the atoms, and the modes are averaged over its domains, so any splitting that it causes is left out.", "Scattering by magnons is left out.", "The values leave out spin–orbit coupling.", "The remaining notes are on the crystal's structure and ground state.", "The ground state's two gaps alone don't show whether spin–orbit coupling has inverted the bands.", "With spin–orbit coupling a gap in r²SCAN is usually too narrow, unless the bands are inverted, so it needn't be nearer the real one than the gap without.", "r²SCAN can choose the wrong magnetic order, or give one to a crystal that really has none."], "caution": "The crystal's structure or ground state is in some doubt; see the notes after the results.", "structure": {"cell": {"a": 11.945, "b": 6.435, "c": 5.459, "beta": 110.43}, "sites": [["Ba", "4i", 0.2837, 0, 0.8267], ["Ir", "2a", 0, 0, 0], ["Ir", "4h", 0, 0.2538, 0.5], ["O", "4i", 0.0864, 0, 0.4049], ["O", "4i", 0.4036, 0, 0.5237], ["O", "8j", 0.0894, 0.2153, 0.8799]], "relaxed_in": "r²SCAN", "starting_structure": "a calculated one from the Alexandria database"}, "values": {"lines_allowed_by_symmetry": 18, "strongest_line_cm-1": null, "strongest_line_percent_of_area": null, "strongest_line_efficiency_1e-9_per_cm_per_sr": null, "total_efficiency_1e-9_per_cm_per_sr": null, "lines": [{"frequency_cm-1": 98, "symmetry": "Bg", "kinetic_energy_and_motion": "Ba 58%, Ir 35%"}, {"frequency_cm-1": 103, "symmetry": "Ag", "kinetic_energy_and_motion": "Ba 97%"}, {"frequency_cm-1": 111, "symmetry": "Ag", "kinetic_energy_and_motion": "Ba 99%"}, {"frequency_cm-1": 137, "symmetry": "Bg", "kinetic_energy_and_motion": "Ir 55%, Ba 31%"}, {"frequency_cm-1": 171, "symmetry": "Bg", "kinetic_energy_and_motion": "Ir 85%"}, {"frequency_cm-1": 238, "symmetry": "Ag", "kinetic_energy_and_motion": "O 77%, Ir 22%"}, {"frequency_cm-1": 244, "symmetry": "Bg", "kinetic_energy_and_motion": "O 91%"}, {"frequency_cm-1": 276, "symmetry": "Ag", "kinetic_energy_and_motion": "Ir 71%, O 27%"}, {"frequency_cm-1": 351, "symmetry": "Ag", "kinetic_energy_and_motion": "O 95%"}, {"frequency_cm-1": 425, "symmetry": "Bg", "kinetic_energy_and_motion": "O 93%; stretches Ir–O"}, {"frequency_cm-1": 453, "symmetry": "Ag", "kinetic_energy_and_motion": "O 100%; stretches Ir–O"}, {"frequency_cm-1": 480, "symmetry": "Bg", "kinetic_energy_and_motion": "O 95%; stretches Ir–O"}, {"frequency_cm-1": 517, "symmetry": "Bg", "kinetic_energy_and_motion": "O 99%; stretches Ir–O"}, {"frequency_cm-1": 537, "symmetry": "Ag", "kinetic_energy_and_motion": "O 100%; stretches Ir–O"}, {"frequency_cm-1": 551, "symmetry": "Ag", "kinetic_energy_and_motion": "O 100%; stretches Ir–O"}, {"frequency_cm-1": 559, "symmetry": "Bg", "kinetic_energy_and_motion": "O 95%; stretches Ir–O"}, {"frequency_cm-1": 586, "symmetry": "Ag", "kinetic_energy_and_motion": "O 100%; stretches Ir–O"}, {"frequency_cm-1": 638, "symmetry": "Ag", "kinetic_energy_and_motion": "O 100%; stretches Ir–O"}], "optical_modes_by_where_symmetry_allows_them": {"Raman": "10Ag + 8Bg", "infrared": "7Au + 11Bu"}}, "ground_state": {"method": "r²SCAN", "program": "dft", "energy_above_hull_meV_per_atom": 42, "magnetic_order": "antiferromagnetic"}, "notes_on_the_results": {"notes": ["The lines' areas aren't calculated. The DFT code gives a magnet's only in a GGA, and in PBEsol without a U this one has no gap, or almost none.", "A separate calculation of its harmonic spectrum, by frozen waves, found no imaginary mode at its own wavevectors.", "The remaining notes are on the crystal's structure and ground state.", "In its magnetic order, a distortion strains the crystal by up to 1.8% and shifts atoms by up to 0.08 Å, which is averaged out in the structure that is given.", "In r²SCAN, a gap as narrow as this crystal's is often half the real one, or less."]}, "run_times": {"this_property": ["r²SCAN finite-difference Γ-point phonons with their ground state (26 atoms, 120 k-points, spin-polarised): 17 min on 16 vCPUs (AMD EPYC).", "PBEsol single point (26 atoms, 36 k-points, spin-polarised): 14 s on 16 vCPUs (Intel Xeon).", "Together these used 4.6 vCPU-hours."]}}